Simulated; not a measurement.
{"title": "HF breaking the Si–Si dimer bond of (*Ge)(*Si)(*SiF)SiF, on Si(100)-(2×1), with one F on each dimer atom", "sort": "cleavage of a dimer bond", "process": "chemical etching, by neutral molecules or atoms in a vacuum, with no ions, light or solvent", "equation": "(*Ge)(*Si)(*SiF)SiF + HF(g) → (*Ge)(*Si)SiF₂ + *SiHF", "notation": "A star marks an atom that is bound to the rest of the solid, a dot a dangling bond, and (g) one molecule or atom in the gas.", "surface": "Si(100)-(2×1), with one F on each dimer atom. Ge took the place of one of the Si atoms that bind the reacting atom to the solid.", "molecules": ["HF, hydrogen fluoride"], "series": [{"series": "A molecule breaks one of a surface atom's bonds (the proton's relay: none; the surface: Si(100)-(2×1), with one F on each dimer atom; the site: 1; the bond: to *SiF (a dimer bond); the atom's end groups: F; the atom's bonds to the solid: 3; the atom's replaced neighbours: 1 Ge)", "what_changes": "the etchant", "here": "HF"}, {"series": "A molecule breaks one of a surface atom's bonds (the etchant: HF; the proton's relay: none; the surface: Si(100)-(2×1), with one F on each dimer atom; the site: 1; the atom's end groups: F; the atom's bonds to the solid: 3; the atom's replaced neighbours: 1 Ge; the kind of bond: one to the solid)", "what_changes": "the bond", "here": "to *SiF (a dimer bond)"}, {"series": "A molecule breaks one of a surface atom's bonds (the etchant: HF; the proton's relay: none; the surface: Si(100)-(2×1), with one F on each dimer atom; the site: 1; the atom's end groups: F; the atom's bonds to the solid: 3; the kind of bond: one to the solid)", "what_changes": "the atom's replaced neighbours, and where an atom has unlike bonds the one that breaks", "here": "1 Ge, bond to *SiF (a dimer bond)"}, {"series": "A molecule breaks one of a surface atom's bonds (the etchant: HF; the proton's relay: none; the surface: Si(100)-(2×1), with one F on each dimer atom; the site: 1; the atom's end groups at first: F; the atom's replaced neighbours: 1 Ge; the kind of bond: one to the solid; the earlier steps' gas: F₂)", "what_changes": "the number of earlier steps on that atom, and where an atom has unlike bonds the one that breaks", "here": "0, (*Ge)(*Si)(*SiF)SiF, bond to *SiF (a dimer bond)"}, {"series": "A molecule breaks one of a surface atom's bonds (the etchant: HX; the proton's relay: none; the surface: Si(100)-(2×1), with one X on each dimer atom; the site: 1; the bond: to *SiX (a dimer bond); the atom's end groups: X; the atom's bonds to the solid: 3; the atom's replaced neighbours: 1 Ge)", "what_changes": "the halogen X", "here": "F"}], "method": {"slab": "The slab was cut from the bulk crystal, with 7 atomic layers and an H-capped back. The lowest 2 layers and their H are held. For this record DFT relaxed all but the 32 held atoms of the slab's 80 (GeSi₅₅H₁₆F₈), in a periodic cell of 10.87 by 10.87 Å at 90° (1.18 nm²) that is 25 Å high.", "dft": "Plane-wave PAW DFT, with a cutoff of 570 eV (around which the plane waves fade out), a 2×2 mesh of k-points shifted from Γ by 0.5 and 0.5 of a step, Gaussian smearing of 0.01 eV and a dipole correction. Each gas is one molecule in a box, at the same cutoff. Structures were converged on r²SCAN+rVV10's own forces, to 0.03 eV/Å unless a doubt says otherwise, by our optimiser, in which a learned potential only chooses the next point. Each energy is then a single point with a search for lower electronic states, magnetic ones included. The values in HSE06-D3(BJ), rev-vdW-DF2, RPBE and ωB97M-V are such single points on r²SCAN+rVV10's structures, and not those methods' own minima or saddles. RPBE has no dispersion term, so can put a state that dispersion binds, as it does a large adsorbed molecule, far too high.", "search": "Paths were searched with the potential PET-MAD (PET-MAD-S 1.6, learned from r²SCAN without spin), with D3(BJ) added. From 1 choice of reacting atoms it relaxed 112 poses with the bonds half made, tried to climb from 17 of them to saddles, and drove the bonds from 10 other starts, and found 16 paths, repeats included. 2 of the lowest paths were then tried in DFT. The record gives one that runs downhill from the gas if there is one, and otherwise the lowest, preferring those without side reactions. Each saddle has a negative curvature in DFT, and was followed down on both sides. A lower path, or another reaction altogether, may exist. Any barrier between the gas and the path's start wasn't searched for in DFT. Beside those counts, a second search from 35 new starts, with another learned potential, offered DFT one further path. The lowest product was also sought by a second search, from new starts.", "zero_point_terms": "They are harmonic, from the vibrations of 10 atoms at and around the reacting bonds, with all the others held.", "warnings": "The optimiser's points go through the program's interface for dynamics, which can warn of a trajectory's energy whenever the search jumps to an unrelated structure. A real change of electronic state at a given structure shows against its single point, and is then listed as a doubt."}, "known_errors": ["Where 17 saddles from the same search were set against experiments, mostly for small molecules on silicon and metals, r²SCAN+rVV10's energy from the gas was off by 0.38 eV on average (70% of their mean size), and too low in 16. Against seven measured activation energies of eliminations from silanes, halodisilanes and germanes in the gas, r²SCAN+rVV10 with zero-point terms was off by 0.18 eV on average (8%), and missed our mark on the changes between like reactions (0.28 eV off, or about 100% of their mean size). On those molecules ωB97M-V (7%) and CCSD(T) (5%) met our marks. The highest step of one atom's removal didn't predict the measured activation energies of eight whole etches of Si and SiO₂, and missed our mark. Three of those, all by halogens or their atoms, had a stage for which no path to a stable product was found, and the other five were off by 0.8 eV on average (about 80%).", "In a random 44 steps with a whole barrier, a harder search from another seed moved that by a mean 0.04 eV (3%), and lowered no highest saddle by over 0.05 eV, but in two it found only a barrier 0.3 or 0.5 eV (5 or 48%) higher. Of eight with a partial or stray path, it lowered one by 1.05 eV (75% of those barriers' mean). Of 11 with no barrier, it gave a saddle in one. ", "Energies are electronic ones, extrapolated to no smearing, with no zero-point, thermal or entropy terms and no spin–orbit coupling. They hold for this slab and coverage, and the slab's size wasn't varied for this case."], "reacting_bonds": {"mechanism_searched": "The reacting Si atom gains F, and the Si atom from which it parts gains H.", "site_and_mechanism": "directly", "bonds_to_form": ["Si49–F81", "Si52–H82"], "bonds_to_break": ["F81–H82", "Si49–Si52"]}, "outcome": "One saddle was found on the path.", "values": [{"quantity": "barrier", "definition": "The energy of the saddle less that of the adsorbed complex. The path itself starts 0.08 eV above the latter, and no barrier between those two was calculated.", "eV": {"r²SCAN+rVV10": 1.56, "HSE06-D3(BJ)": 1.61, "rev-vdW-DF2": 1.46, "RPBE": 1.5, "ωB97M-V": 1.69}, "agreement": "The slab's 4 methods with dispersion span 0.23 eV, or 15% of r²SCAN+rVV10's value.", "zero_point_term_to_add_eV": {"r²SCAN+rVV10": -0.07}}, {"quantity": "saddle's energy from the gas", "definition": "The energy of the saddle less that of the reactants apart. It's negative where the saddle lies below the gas's level.", "eV": {"r²SCAN+rVV10": 1.14, "HSE06-D3(BJ)": 1.29, "rev-vdW-DF2": 1.13, "RPBE": 1.5, "ωB97M-V": 1.28}, "agreement": "The slab's 4 methods with dispersion agree on the sign, and span 0.16 eV, or 14% of r²SCAN+rVV10's value. RPBE, without dispersion, has the same sign as r²SCAN+rVV10.", "zero_point_term_to_add_eV": {"r²SCAN+rVV10": -0.02}}, {"quantity": "reverse barrier", "definition": "The energy of the saddle less that of the path's end.", "eV": {"r²SCAN+rVV10": 2.84, "HSE06-D3(BJ)": 2.7, "rev-vdW-DF2": 2.6, "RPBE": 2.41, "ωB97M-V": 3.02}, "agreement": "The slab's 4 methods with dispersion span 0.42 eV, or 15% of r²SCAN+rVV10's value.", "zero_point_term_to_add_eV": {"r²SCAN+rVV10": -0.06}}, {"quantity": "adsorption energy", "definition": "The energy of the adsorbed complex less that of the reactants apart. It's negative where the gas binds, before it reacts. Only places near the reacting sites were searched.", "eV": {"r²SCAN+rVV10": -0.42, "HSE06-D3(BJ)": -0.32, "rev-vdW-DF2": -0.33, "RPBE": 0.0, "ωB97M-V": -0.41}, "agreement": "The slab's 4 methods with dispersion agree on the sign, and span 0.10 eV, or 24% of r²SCAN+rVV10's value.", "zero_point_term_to_add_eV": {"r²SCAN+rVV10": 0.06}}, {"quantity": "reaction energy", "definition": "The energy of the path's end less that of the reactants apart. It's negative where the step releases energy. The product is the minimum in which this path ends, and may not be the lowest.", "eV": {"r²SCAN+rVV10": -1.7, "HSE06-D3(BJ)": -1.42, "rev-vdW-DF2": -1.47, "RPBE": -0.91, "ωB97M-V": -1.74}, "agreement": "The slab's 4 methods with dispersion agree on the sign, and span 0.32 eV, or 19% of r²SCAN+rVV10's value. RPBE, without dispersion, has the same sign as r²SCAN+rVV10.", "zero_point_term_to_add_eV": {"r²SCAN+rVV10": 0.04}}], "rate_constants": {"about": "log₁₀ of rates in s⁻¹ over one saddle at one site, by harmonic transition-state theory. Each takes its method's energies, and r²SCAN+rVV10's quantum vibrations of the atoms that the zero-point terms cover, with those under 50 cm⁻¹ raised to that. The spread is that of the methods with dispersion. It isn't the whole error, since tunnelling, other paths, anharmonic motion and the other atoms' entropy are left out. None is given where a barrier is too low for the theory, or from a molecule that the method binds by under 3kT. They haven't been checked against measurements, and aren't rates of growth or etching.", "tables": [{"of": "From the gas over the saddle. It's for a free site and an ideal gas at 1 Torr, and holds while adsorbed molecules mostly desorb again. None is given where they would mostly fill the site.", "rates": [{"celsius": 25, "log10_per_second": {"r²SCAN+rVV10": -15.7, "HSE06-D3(BJ)": -18.2, "rev-vdW-DF2": -15.5, "RPBE": -21.8, "ωB97M-V": -18.1}, "spread_in_decades": 2.7}, {"celsius": 250, "log10_per_second": {"r²SCAN+rVV10": -7.6, "HSE06-D3(BJ)": -9.0, "rev-vdW-DF2": -7.5, "RPBE": -11.1, "ωB97M-V": -8.9}, "spread_in_decades": 1.5}, {"celsius": 600, "log10_per_second": {"r²SCAN+rVV10": -3.2, "HSE06-D3(BJ)": -4.0, "rev-vdW-DF2": -3.1, "RPBE": -5.3, "ωB97M-V": -4.0}, "spread_in_decades": 0.9}]}, {"of": "From the adsorbed complex over the saddle. The molecule can desorb instead, so this doesn't rank gases by how readily they react.", "rates": [{"celsius": 25, "log10_per_second": {"r²SCAN+rVV10": -12.7, "HSE06-D3(BJ)": -13.4, "rev-vdW-DF2": -11.0, "RPBE": null, "ωB97M-V": -14.9}, "spread_in_decades": 3.9}, {"celsius": 250, "log10_per_second": {"r²SCAN+rVV10": -1.9, "HSE06-D3(BJ)": -2.3, "rev-vdW-DF2": -0.9, "RPBE": null, "ωB97M-V": -3.1}, "spread_in_decades": 2.2}, {"celsius": 600, "log10_per_second": {"r²SCAN+rVV10": 3.9, "HSE06-D3(BJ)": 3.6, "rev-vdW-DF2": 4.4, "RPBE": null, "ωB97M-V": 3.1}, "spread_in_decades": 1.3}]}, {"of": "Backwards from the path's end over the saddle.", "rates": [{"celsius": 25, "log10_per_second": {"r²SCAN+rVV10": -34.2, "HSE06-D3(BJ)": -31.9, "rev-vdW-DF2": -30.1, "RPBE": -27.0, "ωB97M-V": -37.2}, "spread_in_decades": 7.1}, {"celsius": 250, "log10_per_second": {"r²SCAN+rVV10": -13.7, "HSE06-D3(BJ)": -12.4, "rev-vdW-DF2": -11.4, "RPBE": -9.6, "ωB97M-V": -15.5}, "spread_in_decades": 4.1}, {"celsius": 600, "log10_per_second": {"r²SCAN+rVV10": -2.8, "HSE06-D3(BJ)": -2.1, "rev-vdW-DF2": -1.4, "RPBE": -0.4, "ωB97M-V": -3.9}, "spread_in_decades": 2.5}]}]}, "notes": ["A separate search over sites and conformers found no product of this equation alone that lies more than 0.05 eV below this path's.", "HSE06-D3(BJ)'s values are less sure, since the program warned of the saddle (dispersion reference change)."], "states": {"about": "All of these are r²SCAN+rVV10's, unless a key names another method. An atom's number is its place in the cell, and a bonded neighbour is any atom within about 1.3 times the sum of the covalent radii, which at a saddle can be a mere contact. Energies count from the surface before the step, with any arriving gas far away. An imaginary wavenumber is from DFT's curvature along a direction that the optimiser's model gave, so its size is a lower limit. Stiff vibrations are the harmonic ones above 1300 cm⁻¹, of the atoms around the reacting bonds alone. Bader's charges are left out where their basins were doubtful, and on a slab with covalent bonds between like atoms, where their signs can mislead. Löwdin's are on another scale, and are too positive by the electrons that their orbitals miss, as their mean shows. A slab's gap and edges are those of the whole thin slab at its k-points, surface states and underside included, so they aren't the material's own. Those points omit Γ, so they can overstate even the slab's gap, and serve only to compare states. Where a molecule has no bound empty level, its LUMO is a state of its box. The dipole is the whole cell's, and is positive where its positive end is on top.", "in_order": [{"state": "the surface before the step", "is": "a minimum", "lengths_Å": {"Si49–Si52": 2.42}, "bonded_neighbours_Å": {"Si49": "F73 1.60, Si41 2.35, Si52 2.42, Ge48 2.39", "Si52": "F76 1.60, Si44 2.35, Si43 2.36, Si49 2.42"}, "loewdin_charges_e": {"Si49": 0.72, "Si52": 0.69, "mean of all atoms": 0.04}, "gap_eV": {"r²SCAN+rVV10": 1.43, "HSE06-D3(BJ)": 1.88}, "band_edges_from_the_vacuum_eV": {"r²SCAN+rVV10": {"highest_filled": -6.72, "lowest_empty": -5.29}, "HSE06-D3(BJ)": {"highest_filled": -7.09, "lowest_empty": -5.21}}, "dipole_e_Å": -1.0}, {"state": "the arriving gas", "is": "a molecule of HF", "lengths_Å": {"F81–H82": 0.92}, "stiff_vibrations_per_cm": [4095], "bonded_neighbours_Å": {"F81": "H82 0.92", "H82": "F81 0.92"}, "loewdin_charges_e": {"F81": -0.46, "H82": 0.53, "mean of all atoms": 0.04}, "homo_lumo_gap_eV": {"r²SCAN+rVV10": 9.73, "HSE06-D3(BJ)": 10.74}}, {"state": "the adsorbed complex", "is": "a minimum off the path, the lowest that was found with the gas whole, which may lie at another site", "energy_eV": -0.42, "lengths_Å": {"F81–H82": 0.93, "H82–F73": 1.91, "F81–Si41": 3.05}, "stiff_vibrations_per_cm": [3880], "bonded_neighbours_Å": {"Si41": "Si49 2.34, Si50 2.35, Si37 2.35, Si34 2.37", "F73": "Si49 1.63", "F81": "H82 0.93", "H82": "F81 0.93"}, "loewdin_charges_e": {"Si41": -0.03, "F73": -0.46, "F81": -0.45, "H82": 0.51, "mean of all atoms": 0.04}, "gap_eV": {"r²SCAN+rVV10": 1.43, "HSE06-D3(BJ)": 1.88}, "dipole_e_Å": -0.85}, {"state": "the path's start", "is": "a minimum", "energy_eV": -0.34, "lengths_Å": {"Si49–F81": 3.12, "Si52–H82": 2.85, "F81–H82": 0.93, "Si49–Si52": 2.42}}, {"state": "the saddle", "is": "a saddle", "energy_eV": 1.14, "lengths_Å": {"Si49–F81": 1.95, "Si52–H82": 2.1, "F81–H82": 1.01, "Si49–Si52": 2.96}, "angles_deg": {"H82–F81–Si49": 84, "Si52–Si49–F81": 74, "F81–H82–Si52": 157, "Si49–Si52–H82": 45}, "imaginary_wavenumber_per_cm": 394, "stiff_vibrations_per_cm": [2522], "bonded_neighbours_Å": {"Si49": "F73 1.62, F81 1.95, Si41 2.33, Ge48 2.37", "Si52": "F76 1.63, Si44 2.36, Si43 2.36", "F81": "H82 1.01, Si49 1.95", "H82": "F81 1.01"}, "loewdin_charges_e": {"Si49": 0.92, "Si52": 0.5, "F81": -0.34, "H82": 0.41, "mean of all atoms": 0.04}, "gap_eV": {"r²SCAN+rVV10": 1.45, "HSE06-D3(BJ)": 1.91}, "dipole_e_Å": -0.83}, {"state": "the path's end", "is": "a minimum", "energy_eV": -1.7, "lengths_Å": {"Si49–F81": 1.59, "Si52–H82": 1.48, "F81–H82": 2.37, "Si49–Si52": 4.14}, "stiff_vibrations_per_cm": [2266], "bonded_neighbours_Å": {"Si49": "F81 1.59, F73 1.60, Si41 2.34, Ge48 2.37", "Si52": "H82 1.48, F76 1.62, Si43 2.35, Si44 2.36", "F81": "Si49 1.59", "H82": "Si52 1.48"}, "loewdin_charges_e": {"Si49": 1.27, "Si52": 0.82, "F81": -0.46, "H82": -0.04, "mean of all atoms": 0.04}, "gap_eV": {"r²SCAN+rVV10": 1.47, "HSE06-D3(BJ)": 1.92}, "dipole_e_Å": -0.9}]}, "structures": {"about": "Positions in Å of the reacting groups and the atoms that hold them, with the vacuum along +z. The minima and saddles are r²SCAN+rVV10's. The slab is periodic in its plane, so two bonded atoms may be printed a cell apart.", "the path's start": "Si41 4.15 6.75 13.76; Si43 4.02 1.41 13.73; Si44 6.74 4.14 13.74; Ge48 1.40 4.03 13.74; Si49 3.23 4.94 14.96; Si52 4.92 3.22 14.92; F73 2.76 5.29 16.45; F76 5.33 2.81 16.44; F81 5.50 5.39 17.05; H82 5.61 4.52 17.36", "the saddle": "Si41 4.18 6.76 13.70; Si43 4.03 1.43 13.74; Si44 6.73 4.12 13.74; Ge48 1.38 3.99 13.73; Si49 2.88 5.32 14.99; Si52 4.96 3.21 14.99; F73 1.82 6.37 15.63; F76 5.54 2.61 16.38; F81 3.35 4.99 16.86; H82 3.99 4.32 16.48", "the path's end": "Si41 4.15 6.80 13.70; Si43 4.03 1.39 13.73; Si44 6.76 4.13 13.73; Ge48 1.37 4.02 13.75; Si49 2.66 5.56 15.00; Si52 5.55 2.60 15.05; F73 1.62 6.60 15.63; F76 6.65 1.50 15.48; F81 3.38 4.87 16.24; H82 5.00 3.14 16.31"}, "run_times": ["r²SCAN+rVV10 relaxation, with the learned potential PET-MAD choosing the steps, 7 runs (80 to 82 atoms): 42 to 125 s each on 16 vCPUs (AMD EPYC, Intel Xeon).", "r²SCAN+rVV10 single point, with a search for lower electronic states, 10 runs (80 to 82 atoms): 58 to 216 s each on 16 vCPUs (AMD EPYC, Intel Xeon).", "search for the step's paths with the learned potential PET-MAD and D3(BJ) (82 atoms): 2,281 s on 16 vCPUs (AMD EPYC).", "starts for a second search with the learned potential PET-MAD and D3(BJ) (82 atoms): 520 s on 8 vCPUs (AMD EPYC).", "searches for saddles and their ends with a learned potential, and not DFT (82 atoms): 75 s on one shared H100.", "single points on a second search's paths with the learned potential PET-MAD and D3(BJ) (82 atoms): 26 s on 4 vCPUs (AMD EPYC).", "r²SCAN+rVV10 relaxation of a molecule in the DFT code, with the learned potential PET-MAD choosing the steps (2 atoms): 11 s on 8 vCPUs (AMD EPYC).", "r²SCAN+rVV10 single point of a molecule in the DFT code, with a search for lower electronic states (2 atoms): 17 s on 8 vCPUs (AMD EPYC).", "r²SCAN+rVV10 search for saddles and their ends in the DFT code, with the learned potential PET-MAD choosing the steps (82 atoms): 631 s on 16 vCPUs (Intel Xeon).", "search for the lowest product with the learned potential PET-MAD and D3(BJ) (82 atoms): 163 s on 16 vCPUs (AMD EPYC).", "first guesses at the step's saddles with the learned potential PET-MAD and D3(BJ) (82 atoms): 302 s on 16 vCPUs (AMD EPYC).", "relaxations with a learned potential, and not DFT (82 atoms): 23 s on one shared H100.", "checks of the proposed structures with the learned potential PET-MAD and D3(BJ) (82 atoms): 13 s on 8 vCPUs (AMD EPYC).", "rev-vdW-DF2 single point of a molecule in the DFT code, with a search for lower electronic states (2 atoms): 9 s on 8 vCPUs (AMD EPYC).", "RPBE single point of a molecule in the DFT code, with a search for lower electronic states (2 atoms): 6 s on 8 vCPUs (AMD EPYC).", "HSE06-D3(BJ) single point of a molecule in the DFT code, with a search for lower electronic states (2 atoms): 12 s on 8 vCPUs (AMD EPYC).", "ωB97M-V single point of a molecule in the DFT code, with a search for lower electronic states (2 atoms): 30 s on 8 vCPUs (AMD EPYC).", "rev-vdW-DF2 single point, with a search for lower electronic states (80 atoms): 62 s on 16 vCPUs (Intel Xeon).", "RPBE single point, with a search for lower electronic states (80 atoms): 110 s on 16 vCPUs (Intel Xeon).", "HSE06-D3(BJ) single point, with a search for lower electronic states (80 atoms): 14 s on one H200.", "ωB97M-V single point, with a search for lower electronic states (80 atoms): 38 s on one H200.", "rev-vdW-DF2 single points on 3 structures in the DFT code, with a search for lower electronic states (82 atoms): 178 s on 16 vCPUs (AMD EPYC).", "RPBE single points on 3 structures in the DFT code, with a search for lower electronic states (82 atoms): 149 s on 16 vCPUs (Intel Xeon).", "HSE06-D3(BJ) single points on 3 structures in the DFT code, with a search for lower electronic states (82 atoms): 40 s on one H200.", "ωB97M-V single points on 3 structures in the DFT code, with a search for lower electronic states (82 atoms): 105 s on one H200.", "r²SCAN+rVV10 force constants by finite differences in the DFT code, 4 runs (80 to 82 atoms): 442 to 1,616 s each on 16 vCPUs (AMD EPYC, Intel Xeon).", "r²SCAN+rVV10 force constants by finite differences in the DFT code (2 atoms): 25 s on 8 vCPUs (AMD EPYC)."]}